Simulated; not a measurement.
{"formula": "Ca4RhBi", "space_group": "C2/c", "property": "magnetic ground state among collinear orders", "method": {"name": "r²SCAN", "program": "dft", "known_error": "On metals with no moment on V to Ni or in an f shell in our tests, it told rightly whether a magnet has a net moment or is an antiferromagnet in 4 of 7, gave moments to 7 of 18 that have no magnetic order, and made weak magnets' moments several times too large. Its competing phases and elements may have used any of our builds. Put on one zero, their energies agreed within 0.13 meV per atom in nine of ten, but about one magnetic run in fifty ended in another state."}, "notes": ["The moments are spins alone, and a site's is that within a sphere whose radius is about 0.4 of its atom's shortest bond.", "The values with spin–orbit coupling rest on a further run, with no atom moved and the spins started along c. All the others leave it out.", "The polarisation is averaged over about 0.1 eV."], "caution": "Some of these results are doubtful; see the notes after them.", "values": {"magnetic_order": "ferromagnetic", "kind_of_order_is_decided_in_this_method": false, "net_moment_μB_per_formula_unit": 0.21, "magnetisation_T": 0.013, "site_moments_μB": {"Rh": 0.05}, "spin_polarisation_at_fermi_level_percent": 2, "with_spin_orbit": {"net_spin_moment_μB_per_formula_unit": 0.22}, "without_it_on_the_same_k_points": {"net_spin_moment_μB_per_formula_unit": 0.21}, "list_of_orders": [{"order": "parallel spins", "energy_meV_per_magnetic_atom": 0}, {"order": "no moments", "energy_meV_per_magnetic_atom": 18.9}]}, "structure": {"cell": {"a": 9.446, "b": 14.04, "c": 6.402, "beta": 118.51}, "sites": [["Ca", "8f", 0.1132, 0.1678, 0.0774], ["Ca", "8f", 0.2236, 0.4392, 0.3125], ["Rh", "4e", 0, 0.0014, 0.25], ["Bi", "4e", 0, 0.6338, 0.25]], "relaxed_in": "r²SCAN", "starting_structure": "a calculated one from the Alexandria database"}, "ground_state": {"method": "r²SCAN", "program": "dft", "energy_above_hull_meV_per_atom": 41}, "notes_on_the_results": {"notes": ["By their coarse meshes of k-points, the list's energies can be several meV off.", "The magnetic order is undecided, since a rougher run with opposed spins, which are slight within the atomic spheres, ended near or below parallel spins and wasn't followed up. The values are for the lowest of the other states. DFT often gives a metal weak moments that the real one lacks, so this one's may not be real.", "No state is clearly lower than this one, of those found from eight collinear starts. The list's distances and energies, per Rh, are from rougher runs with fewer k-points, on the structure relaxed from parallel spins. With the two compared states relaxed and with the full k-points, the best other state lies 19.8 meV per Rh higher. Most of the moment lies outside the spheres of the atoms that count as magnetic, so these energies aren't couplings between those atoms' spins. One rougher run, whose opposed spins are slight within the atomic spheres, ended 2.8 meV per Rh above parallel spins, and isn't counted among the other states. So parallel spins may lead by less or not at all."]}}